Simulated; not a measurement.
{"formula": "TlBiCuCl6", "space_group": "C2", "property": "relaxed structure and formation energy", "method": {"name": "r²SCAN+rVV10", "program": "dft"}, "notes": ["A learned potential took the relaxation's first steps, and DFT finished it. No distortion of lower symmetry was looked for, except any that an order of spins or orbitals brings, so the crystal may be unstable against one.", "The values with spin–orbit coupling rest on a further run, with no atom moved and the spins started along c. All the others leave it out. In our tests on four compounds of Pb, formation energies lay 0.12 eV per atom below measured enthalpies on average without the coupling, and 0.03 below with it.", "The hull is built from a list of measured and predicted phases of these elements, in the same method. Most of those were relaxed by a learned potential and then loosely by DFT, which in a few left the potential's cell as it was.", "In our tests the cohesive energies of 22 transition metals missed by 0.4 eV per atom on average, and a compound carries its elements' errors in proportion.", "Without spin–orbit coupling, which lowers free atoms of Tl, Pb, Bi and Po, the cohesive energy is too high.", "A label such as Cl1 counts that element's sites, in the structure's order.", "Our list of phases has no other structure of this formula, so none was compared.", "r²SCAN binds monovalent Cu in halides too weakly against divalent Cu and the metal, by 0.3 to 0.5 eV for each Cu atom in our tests against measurement. So it makes the real CuCl, CuBr and CuI unstable, and halides with less Cu too stable.", "Its gap is called direct or indirect in the zone of the magnetic cell, which is twice as large as the crystal's primitive cell and folds its bands.", "Without a U, the gap in r²SCAN+rVV10 of a compound with moments on an open d shell can be several times too narrow.", "r²SCAN+rVV10 can choose the wrong magnetic order, or give one to a crystal that really has none."], "values": {"formation_energy_eV_per_atom": -1.054, "energy_above_hull_meV_per_atom": 54, "cohesive_energy_eV_per_atom": 2.93, "band_gap_eV": 1.03, "gap_is_direct": false, "least_direct_gap_eV": 1.06, "density_g_per_cm3": 4.35, "volume_Å3_per_atom": 29.26, "magnetic_order": "antiferromagnetic", "kind_of_order_is_decided_in_this_method": true, "net_moment_μB_per_formula_unit": 0.0, "formation_energy_with_spin_orbit_eV_per_atom": -0.986, "band_gap_with_spin_orbit_eV": 1.0, "dimensions_of_bonding": 3, "is_polar": true, "nearest_neighbours_Å": {"Cu–Cl": 2.29, "Bi–Cl": 2.62, "Tl–Cl": 3.09}, "neighbours": {"Tl": "6 Cl (2 at 3.09, 2 at 3.12 and 2 at 3.19 Å) [TlCl₆ octahedron, angles 82 to 101°]", "Bi": "6 Cl (2 at 2.62, 2 at 2.74 and 2 at 2.81 Å) [BiCl₆ octahedron, angles 71 to 105°]", "Cu": "6 Cl (2 at 2.29, 2 at 2.32 and 2 at 2.88 Å) [CuCl₆ octahedron, uneven bonds, angles 85 to 99°]", "Cl1": "1 Cu at 2.29 Å, 1 Bi at 2.81 Å and 1 Tl at 3.12 Å", "Cl2": "1 Cu at 2.32 Å, 1 Bi at 2.74 Å (Cu–Cl–Bi 101°) and 1 Tl at 3.19 Å", "Cl3": "1 Bi at 2.62 Å, 1 Cu at 2.88 Å and 1 Tl at 3.09 Å"}, "shortest_distances_of_other_pairs_Å": {"Bi–Cu": 3.89}, "lowest_mixture_of_other_formulas": [{"formula": "Tl2BiCl5", "space_group": "Pnma", "share_of_atoms": 0.444, "formation_energy_eV_per_atom": -1.276, "structure_is_from": "Alexandria"}, {"formula": "CuCl2", "space_group": "C2/m", "share_of_atoms": 0.333, "formation_energy_eV_per_atom": -0.804, "structure_is_from": "the Materials Project"}, {"formula": "BiCl3", "space_group": "Cmc2_1", "share_of_atoms": 0.222, "formation_energy_eV_per_atom": -1.23, "structure_is_from": "our own calculations"}], "energy_above_that_mixture_meV_per_atom": 54}, "structure": {"cell": {"a": 6.96, "b": 11.335, "c": 6.699, "beta": 94.65}, "sites": [["Tl", "2a", 0, 0, 0], ["Bi", "2b", 0, 0.6649, 0.5], ["Cu", "2b", 0, 0.322, 0.5], ["Cl", "4c", 0.1262, 0.4632, 0.7176], ["Cl", "4c", 0.1672, 0.1794, 0.691], ["Cl", "4c", 0.1884, 0.8062, 0.756]], "relaxed_in": "r²SCAN+rVV10", "before_relaxation": {"source": "a calculated one from the Alexandria database", "space_group": "C2", "cell": {"a": 7.191, "b": 11.465, "c": 7.046, "beta": 95.85}, "sites": [["Tl", "2a", 0, 0, 0], ["Bi", "2b", 0, 0.6723, 0.5], ["Cu", "2b", 0, 0.3282, 0.5], ["Cl", "4c", 0.1231, 0.4693, 0.7095], ["Cl", "4c", 0.1726, 0.1864, 0.676], ["Cl", "4c", 0.1772, 0.8122, 0.7527]]}}, "notes_on_the_results": {"notes": ["Through its 6 Cl, Tl shares corners with 6 Bi and 6 Cu. Through its 6 Cl, Bi shares edges with 3 Cu, and corners with 6 Tl. Through its 6 Cl, Cu shares edges with 3 Bi, and corners with 6 Tl.", "The formation energy is relative to hcp Tl, rhombohedral Bi, fcc Cu and Cl₂ molecules.", "Spin–orbit coupling changes the gap by at most a third, and on average narrows the direct gaps by under a third of the least one, so the bands are taken not to be inverted by it."], "on_the_method": {"known_error": "On compounds with a large volume per atom in our tests, it missed measured formation enthalpies by 0.06 eV per atom and volumes by 1.7% on average. Its competing phases and elements may have used any of our builds. Put on one zero, their energies agreed within 0.13 meV per atom in nine of ten, but about one magnetic run in fifty ended in another state."}}, "run_times": {"relaxation_and_ground_state": ["The learned potential PET-MAD, first guess at the structure, which DFT may not use (9 atoms): 11 s on 4 vCPUs (AMD EPYC).", "r²SCAN+rVV10 single point, 5 runs (9 atoms): from 14 s (45 k-points, light settings) to 33 s (36 k-points, spin-polarised) on 4 vCPUs (Intel Xeon), summing to 2.2 min.", "r²SCAN+rVV10 single point, 6 runs (spin-polarised): from 5 s to 34 s (both of those: 18 atoms, 32 k-points, light settings) on 16 vCPUs, summing to 1.7 min.", "r²SCAN+rVV10 relaxation, 4 runs (spin-polarised): from 35 s (9 atoms, 180 k-points, 2 steps) to 62 s (9 atoms, 192 k-points, 2 steps) on 16 vCPUs (Intel Xeon), summing to 3.1 min.", "r²SCAN+rVV10 single point with band energies, 4 runs (18 atoms, spin-polarised): from 8 s (12 k-points, bands at 12 k-points) to 37 s (96 k-points, bands at 15 k-points) on 16 vCPUs, summing to 90 s.", "r²SCAN+rVV10+SOC single point with band energies, 2 runs (18 atoms, 12 k-points): 16 s (bands at 12 k-points) and 23 s (with a search for the band edges over many further k-points) on 16 vCPUs (AMD EPYC).", "Together these used 2.0 vCPU-hours."]}}